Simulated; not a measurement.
{"material": "amorphous Si₅₁Al₄₉ oxynitride with 12% N", "nominal_atomic_percent": {"Al": 18.45, "N": 7.48, "O": 54.86, "Si": 19.2}, "how_its_cells_were_made": "The learned potential PET-MAD-S 1.6 cooled 6 melts of about 100 atoms (starting temperature 3800 to 4300 K) at 84 to 95 K/ps, with its pressure corrected to DFT's, to 45% of their starting temperature, and then to 300 K in a few ps. VASP, in r²SCAN+rVV10 without spin, then relaxed each glass's atoms and volume at 0 K. Springs kept the hot anions from pairing. So fast a quench leaves more disorder than a real glass has, and the composition may really crystallise or unmix.", "cell": "Number 1 of 6. One cell's values scatter about the glass's.", "atoms_in_the_cell": {"Al": 19, "N": 7, "O": 56, "Si": 19}, "structure": {"method": "A learned potential's quench, last relaxed in r²SCAN+rVV10 by our DFT code.", "cubic_cell_side_angstrom": 10.516, "positions_angstrom": {"Al": [[2.72, 1.75, 9.77], [7.65, 0.89, 9.29], [3.12, 6.75, 2.23], [4.04, 1.86, 6.69], [2.22, 5.86, 7.91], [1.05, 1.03, 6.31], [7.9, 6.42, 2.79], [9.19, 2.23, 1.61], [9.37, 10.03, 2.05], [4.38, 10.3, 8.7], [7.39, 3.15, 7.13], [4.37, 5.6, 10.24], [8.5, 0.37, 6.45], [7.94, 5.57, 5.92], [0.5, 6.75, 5.93], [3.28, 9.86, 1.32], [5.51, 7.07, 4.51], [1.32, 3.81, 6.06], [4.78, 7.54, 7.57]], "N": [[10.46, 0.98, 1.99], [3.99, 1.55, 4.77], [5.62, 8.12, 6.02], [7.65, 4.89, 7.72], [1.31, 0.6, 4.56], [3.81, 6.76, 3.92], [1.57, 5.45, 5.29]], "O": [[9.45, 3.22, 7.93], [6.81, 5.09, 2.47], [7.47, 1.41, 7.6], [8.16, 3.78, 5.56], [6.13, 2.93, 4.13], [2.47, 5.2, 1.86], [6.4, 7.53, 2.96], [4.58, 6.86, 1.06], [9.17, 6.11, 1.68], [7.98, 0.64, 1.65], [3.9, 4.3, 5.01], [7.32, 2.9, 1.12], [0.23, 4.06, 0.99], [2.68, 0.42, 2.59], [9.65, 5.38, 9.52], [7.75, 7.31, 8.76], [4.83, 9.31, 1.82], [3.7, 9.47, 4.74], [8.2, 9.79, 9.23], [2.64, 2.88, 0.53], [6.14, 0.07, 4.63], [5.7, 9.02, 8.86], [9.08, 3.15, 3.12], [5.58, 3.14, 6.62], [0.04, 2.85, 5.41], [1.71, 10.12, 7.15], [0.05, 8.04, 4.94], [6.91, 8.22, 0.54], [9.59, 5.91, 6.66], [5.07, 4.21, 0.51], [9.08, 1.74, 9.92], [8.55, 1.3, 5.0], [1.21, 8.91, 9.53], [3.33, 0.08, 10.26], [5.45, 1.32, 2.33], [8.29, 6.8, 4.57], [0.91, 4.65, 7.71], [5.42, 6.25, 8.84], [10.01, 0.87, 7.36], [2.28, 8.33, 1.44], [1.62, 2.89, 2.92], [2.26, 2.4, 6.6], [6.19, 1.0, 10.24], [3.46, 8.63, 8.22], [0.81, 6.63, 0.34], [3.94, 1.62, 8.49], [1.3, 7.38, 7.44], [8.48, 9.21, 6.03], [2.9, 5.68, 9.43], [10.11, 8.87, 1.02], [8.72, 9.03, 3.31], [7.26, 5.25, 10.41], [6.2, 5.46, 5.22], [4.8, 0.11, 6.91], [1.11, 1.86, 9.11], [3.62, 6.25, 6.76]], "Si": [[2.95, 0.31, 4.3], [9.11, 2.76, 4.65], [5.46, 3.97, 5.17], [10.14, 1.91, 8.68], [5.68, 8.02, 1.56], [5.46, 1.44, 3.97], [6.6, 1.38, 1.24], [5.12, 9.67, 5.6], [7.05, 5.86, 8.94], [0.9, 8.23, 0.45], [9.02, 8.41, 4.74], [7.15, 8.63, 9.47], [6.56, 4.38, 1.07], [1.84, 8.83, 8.04], [3.18, 5.78, 5.13], [1.81, 3.77, 1.56], [9.7, 4.86, 8.0], [10.15, 5.55, 0.55], [1.18, 1.32, 3.0]]}}, "density": {"method": "The volume that VASP's r²SCAN+rVV10 gave after the learned potential's quench.", "known_error": "It was 4% from the measured density (root mean square) in 45 oxide glasses and dense films.", "g_per_cm3": 2.91}, "thermal_conductivity": {"method": "Calculated by the harmonic theory of Allen and Feldman, in r²SCAN+rVV10 without spin, by our plane-wave PAW DFT code. That relaxed the cell's atoms again at its volume, to 0.003 eV/Å, and found its force constants by perturbation theory, at 500 eV and Γ. They were interpolated to 4×4×4 wavevectors, with the long-ranged forces of the Born charges. A mode's diffusivity sums its couplings to the others by the heat flux, and we gave that sum's delta function a Gaussian's standard deviation of 1.5 meV, which is four spacings of the lower half of the modes. The modes have Bose–Einstein statistics, and the structure is frozen at every temperature. Anharmonicity, the long free paths of sound waves, any electrons' heat and a film's interfaces are left out.", "known_error": "It usually reads low, and it failed its check on films. For about 55 bulk oxide glasses at room temperature, it gave a median 0.8 of the measured value, and 0.65 to 1.1 for eight in ten. About a quarter of those were measured as diffusivities, which we multiplied by our own heat capacities. For 19 oxide and nitride films the median was 0.8 too, but that range was 0.5 to 1.6, and it predicted the changes between one laboratory's films no better than assuming none. In–Zn and In–Ga–Zn oxides read 0.45 to 0.75, and no oxide of Hf or Zr could be checked. Other temperatures are nearly unchecked, and the cold values can be much lower still, as Si₃N₄'s was at 100 K.", "at_300_k_w_per_m_k": 1.16, "along_x_y_and_z_at_300_k_w_per_m_k": [1.08, 1.23, 1.17], "by_temperature_w_per_m_k": {"100 K": 0.484, "150 K": 0.736, "200 K": 0.922, "250 K": 1.06, "300 K": 1.16, "400 K": 1.29, "500 K": 1.38, "600 K": 1.43}}, "dielectric_response": {"method": "Perturbation theory in r²SCAN+rVV10 by our DFT code, on a shifted 2×2×2 mesh, with the ions' part from the harmonic modes at Γ. One soft mode can dominate that part in a cell.", "known_error": "These weren't themselves checked against measurements. In 356 oxide cells both constants were a median 2% above those of a method in VASP, whose static constant erred by about 25% against measured oxides. That one was 1.6 to 1.8 times too high for five of nine films with much La or Zr, and only 0.4 to 0.6 of the four highest measured constants, those of Nb₂O₅, SrTa₂O₆, LaLuO₃ and a bismuth borate.", "electronic_dielectric_constant": 2.77, "static_dielectric_constant": 7.05, "mean_born_charges_e": {"Al": 2.81, "N": -2.04, "O": -1.78, "Si": 3.19}}, "run_times": ["r²SCAN+rVV10 relaxation, perturbation theory with a field and Allen–Feldman sums in our DFT code (101 atoms): 346 s on 16 vCPUs (AMD EPYC)."]}